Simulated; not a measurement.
{"fragment": "SiH3SiH2SiH2", "formula": "Si3H7", "covered_by": "PF3*, 3 in the cell, or 2.9 a nm²", "face": "δ-Ni₂Si(100)", "about": "Part of a network of reactions for the thermal atomic layer deposition of Ni2Si on itself. The slab was cut from the crystal at rev-vdW-DF2's lattice (a = 5.016, b = 3.715, c = 7.040 Å), and is 6.9 Å thick, with its lowest 44% of atoms held and Ni outermost. In rev-vdW-DF2 it had the lowest surface energy, by only 1 to 3%, of 57 endings of 9 low-index faces that aren't polar, each in its smallest cell, at chemical potentials midway between those of the film's equilibria with its two neighbouring solids. In rev-vdW-DF2's tests of this slab with Cl, CO and an adatom, a finer k-mesh than the energies' moved an energy of adsorption by up to 0.007 eV (0.5%), a wider cell (where the site was the same) by 0.009 eV (0.7%), and more held layers by 0.07 eV (5.0%), where the percentages are of those energies' mean size. The film is taken to be this form of the crystal, though it may grow in another, or be amorphous.", "method": "Plane-wave PAW DFT in our DFT code. rev-vdW-DF2 made the structures and vibrations, from starts that learned potentials proposed, and r²SCAN+rVV10, optB88-vdW and RPBE are single points on those structures. optB88-vdW is close kin to rev-vdW-DF2, so their agreement shows little. RPBE has no dispersion, so it binds large fragments too weakly, to the slab and to each other. A star marks what is adsorbed. Energies are electronic, with no zero-point energy unless they say so. PET-MAD ran with D3 dispersion. The slab is Ni48Si24, with its lowest 32 atoms held, in a cell of 1.05 nm² by 22.5 Å, with a dipole correction. Its k-mesh is 2×2 shifted for structures and 3×3 for energies, which are extrapolated from a Gaussian smearing of 0.2 eV. Each energy had a search for lower electronic states. rev-vdW-DF2's also tested for a magnet, and the other methods have spin only where it found one. In a bond or a structure the slab's atoms are marked (s) and the layer's (l), and z is from the slab's highest atom under the layer alone. Atoms count as bonded within 1.22 times the sum of their covalent radii plus 0.1 Å, and hollows of different stacking aren't told apart. Wavenumbers are with the slab held still, so by the reduced mass the stretch of a bond to one of its atoms is too low, by up to about half where that atom is much the lighter. The layer is held still too, so the stretch of a heavy atom's bond to one of its light atoms can be several times too low. The layer's copies are spectators, and whatever the equation names is added to them. Every structure has that same count, which stay whole on the slab but are arranged anew, and its energy is taken against the layer alone, as its own search arranged it, which needn't be the lowest way. What is added can squeeze the spectators into the rest of a small cell, which can cost more than on a wide face at this coverage. Only a metal atom that is added, bare or in a complex, may bond to spectators, and not if one of its ligands is their like. Any other bond to one counts as another species, and so as another step. Whether such a layer would form, or last at a process's temperature, isn't tested here.", "the_layer_alone_in_rev-vdW-DF2": {"copies_by_their_bonds": {"P to 1 Ni": 3}}, "known_errors": ["Against 9 binding energies of H, O and small molecules on Ru, Rh and Ir, derived from measurements, the mean absolute error was 0.33 eV (29% of the mean size) in rev-vdW-DF2, 0.49 (43%) in r²SCAN+rVV10, 0.33 (29%) in optB88-vdW and 0.29 (25%) in RPBE. In rev-vdW-DF2, all of them were too strong. RPBE's error is mostly that of NH₃ and two alkanes, which it binds too weakly or not at all. In rev-vdW-DF2, 7 differences between them of over 0.2 eV (0.61 on average) were 25% off, and 100% had the right sign. So rev-vdW-DF2 missed our pass mark (0.2 eV and 25%, with differences under 50% off and 85% right in sign). Trends between faces are barely tested. No measured case had a halogen, a precursor or a large ligand, or was on Mo or a compound.", "That check is of clean faces. Among spectators only two values were checked, water's binding among O on Ru and CO's barrier to burning among O on Rh (with 0.44 of a layer, against the measured 0.5), and the mean absolute error was 0.18 eV (20% of the mean size) in rev-vdW-DF2, 0.33 (37%) in r²SCAN+rVV10, 0.18 (21%) in optB88-vdW and 0.27 (30%) in RPBE. These are too few for a pass.", "A lower arrangement may exist. A fragment that is no step's reactant has seldom had such a start.", "Of 161 random states and tops on covered faces, a search twice as long from another seed found one lower by over 0.1 eV for 29 (18%), by 1.12 eV at most, and only a higher one for 25. It found one for 1 of the 2 that had none.", "In 14 random cases with no spin in the narrower cells, VASP's r²SCAN+rVV10 gave the saddles' heights over their two ends within 0.008 eV of this program's on average (1.0% of their mean size), and 0.04 eV at worst."], "search": "The learned potential PET-MAD relaxed 64 starts, and then 32 changes to the lowest. Some were set aside, as a spectator broke up (9 starts); it broke up (9 starts); a spectator rose out of contact with the slab (4 starts). Another learned potential relaxed the lowest again. DFT relaxed 5 of the proposed structures.", "reaction": "3 SiH4(g) → SiH3SiH2SiH2* + 2.5 H2(g)", "its_energy_eV": {"covered": {"rev-vdW-DF2": -2.88, "r²SCAN+rVV10": -3.19, "optB88-vdW": -2.59, "RPBE": -1.07, "range": "2.12 eV, 87% of their mean size (0.60 eV without RPBE)", "signs": "agree"}, "clean": {"rev-vdW-DF2": -3.74, "r²SCAN+rVV10": -4.16, "optB88-vdW": -3.29, "RPBE": -2.49}}, "rise_from_the_clean_face_eV": {"rev-vdW-DF2": 0.86, "r²SCAN+rVV10": 0.97, "optB88-vdW": 0.7, "RPBE": 1.42, "range": "0.72 eV, 73% of their mean size (0.27 eV without RPBE)", "signs": "agree"}, "in_rev-vdW-DF2": {"bonded": "Si to 3 Ni and 2 Si; H to 1 Ni (×4); Si to 2 Ni (×2)", "bonded_on_the_clean_face": "Si to 3 Ni and 2 Si; H to 1 Ni (×4); Si to 2 Ni (×2)", "bonds_to_the_slab_Å": {"Si1–Ni(s)": [2.3, 2.3, 2.38], "Si1–Si(s)": [2.78, 2.81], "H2–Ni(s)": [1.67], "H3–Ni(s)": [1.67], "Si4–Ni(s)": [2.32, 2.52], "H5–Ni(s)": [1.58], "Si7–Ni(s)": [2.24, 2.34], "H8–Ni(s)": [1.58]}, "own_bonds_Å": {"Si1–H2": 1.62, "Si1–H3": 1.63, "Si1–Si4": 2.37, "Si4–H5": 1.67, "Si4–H6": 1.51, "Si4–Si7": 2.82, "Si7–H8": 1.69, "Si7–H9": 1.49, "Si7–H10": 1.48}, "bader_charge_e": 0.45, "bader_charges_e": {"Si1": 1.08, "Si4": 1.26, "Si7": 1.91}, "work_function_eV": {"the_layer_alone": 5.45, "with_it": 5.2}, "wavenumbers_cm-1": "128 166 183 211 237 257 271 304 372 432 457 463 515 554 588 630 656 769 925 970 1091 1158 1228 1525 1534 1563 1617 2020 2197 2213", "to_the_nearest_spectators_Å": ["H9–F(l) 2.43", "H5–F(l) 2.55", "H10–P(l) 2.76"], "structure_Å": "Si1 0.00 0.00 0.89; H2 1.46 -0.31 1.52; H3 -0.30 1.46 1.55; Si4 -1.67 -1.65 1.20; H5 -1.00 -3.18 1.20; H6 -1.90 -1.76 2.69; Si7 -4.36 -2.27 1.78; H8 -5.80 -3.12 1.51; H9 -4.77 -1.30 2.82; H10 -3.60 -3.34 2.48; Ni(s) 0.09 0.12 -1.49; Si(s) 0.63 -2.09 -0.88; Si(s) -2.16 0.53 -0.78; Ni(s) 2.05 -0.47 -0.03; Ni(s) -0.57 2.05 0.01; Ni(s) -1.05 -3.54 -0.34; Ni(s) -3.51 -1.26 -0.16; Ni(s) -5.48 -2.98 -0.03; F(l) -6.68 0.21 2.67; F(l) 1.01 -4.38 2.21; P(l) -2.60 -5.88 2.09"}, "run_times": ["a search for a fragment's layers with the learned potential PET-MAD (120 atoms): 4,139 s on 16 vCPUs (AMD EPYC).", "anneals by molecular dynamics, and relaxations with a learned potential, and not DFT (84 atoms): 119 s on one shared H100.", "relaxations with a learned potential, and not DFT, 2 runs (84 to 94 atoms): 1 to 2 s each on one shared H100.", "rev-vdW-DF2 relaxation of a slab in our DFT code, 10 runs (84 to 94 atoms): 75 to 222 s each on 16 vCPUs (AMD EPYC, Intel Xeon).", "rev-vdW-DF2 single point on a slab in our DFT code, with a search for lower electronic states, 4 runs (84 to 94 atoms): 38 to 665 s each on 16 vCPUs (AMD EPYC, Intel Xeon).", "a search for a fragment's poses with the learned potential PET-MAD (82 atoms): 489 s on 16 vCPUs (AMD EPYC).", "a search for a fragment's poses among spectators with the learned potential PET-MAD (94 atoms): 771 s on 16 vCPUs (Intel Xeon).", "r²SCAN+rVV10 single point on a slab in our DFT code, with a search for lower electronic states, 2 runs (84 to 94 atoms): 178 to 200 s each on 16 vCPUs (AMD EPYC, Intel Xeon).", "optB88-vdW single point on a slab in our DFT code, with a search for lower electronic states, 2 runs (84 to 94 atoms): 42 to 66 s each on 16 vCPUs (AMD EPYC).", "RPBE single point on a slab in our DFT code, with a search for lower electronic states, 2 runs (84 to 94 atoms): 31 to 46 s each on 16 vCPUs (AMD EPYC).", "rev-vdW-DF2 force constants of an adsorbate by finite differences in our DFT code, 2 runs (94 atoms): 453 to 519 s each on 16 vCPUs (AMD EPYC, Intel Xeon)."]}